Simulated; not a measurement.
{"material": "amorphous Ge₁₁Te₇₁Se₁₈", "nominal_atomic_percent": {"Ge": 11.0, "Se": 18.0, "Te": 71.0}, "how_its_cells_were_made": "A learned potential (a NEP) cooled 6 melts of about 100 atoms (starting temperature 1200 K) at 0.7 K/ps, under 0.3 GPa, and another, PET-MAD, annealed them. VASP, in r²SCAN+rVV10 without spin, then relaxed each glass's atoms and volume at 0 K. The melts were cooled under a load, which was chosen to bring six trial glasses near their measured densities. So fast a quench leaves more disorder than a real glass has, and the composition may really crystallise or unmix.", "cell": "Number 1 of 6. One cell's values scatter about the glass's.", "atoms_in_the_cell": {"Ge": 11, "Se": 18, "Te": 71}, "structure": {"method": "A learned potential's quench, last relaxed in r²SCAN+rVV10 by our DFT code.", "cubic_cell_side_angstrom": 15.207, "positions_angstrom": {"Ge": [[10.76, 12.73, 6.71], [7.36, 7.73, 6.46], [12.04, 10.99, 4.51], [10.71, 10.0, 12.71], [13.42, 7.23, 9.36], [8.89, 13.35, 9.02], [6.48, 10.36, 8.93], [6.25, 1.92, 0.94], [8.59, 0.03, 2.77], [5.33, 14.82, 3.83], [13.95, 8.85, 13.06]], "Se": [[6.76, 12.76, 8.18], [10.81, 14.53, 2.98], [12.85, 11.51, 2.32], [9.75, 11.52, 4.92], [10.57, 11.68, 8.86], [4.45, 0.67, 1.87], [8.44, 9.23, 7.9], [5.9, 1.22, 5.54], [13.01, 12.63, 5.98], [9.77, 14.81, 7.32], [12.0, 8.67, 14.35], [7.24, 13.46, 3.49], [5.52, 2.8, 14.08], [14.21, 6.96, 11.6], [8.18, 5.47, 6.25], [8.22, 0.65, 0.52], [7.52, 8.62, 4.22], [0.7, 8.62, 14.44]], "Te": [[4.9, 7.24, 7.17], [11.71, 13.62, 14.44], [8.77, 14.24, 11.47], [6.3, 5.22, 14.68], [8.55, 8.26, 12.6], [1.4, 11.4, 11.99], [6.37, 4.47, 7.81], [0.93, 3.92, 0.48], [14.75, 13.29, 8.83], [13.85, 5.42, 0.78], [4.65, 4.98, 11.17], [12.33, 3.54, 11.98], [5.21, 1.03, 9.34], [0.72, 7.89, 6.17], [14.53, 5.02, 8.53], [4.96, 14.49, 13.63], [7.87, 5.04, 10.19], [6.5, 11.01, 12.07], [0.59, 1.97, 9.87], [14.95, 7.91, 1.5], [0.6, 15.19, 5.51], [8.56, 7.59, 0.22], [12.23, 2.3, 0.36], [13.88, 11.02, 11.65], [9.1, 6.8, 3.28], [4.54, 10.05, 6.95], [1.74, 6.47, 8.32], [0.89, 14.53, 10.93], [3.03, 0.56, 7.0], [3.65, 6.55, 14.92], [1.99, 5.77, 11.78], [11.71, 1.76, 3.02], [2.7, 3.35, 7.06], [11.31, 8.25, 2.52], [11.61, 3.93, 9.2], [2.35, 5.97, 3.57], [12.98, 1.54, 6.3], [3.29, 11.81, 0.76], [3.42, 2.15, 11.08], [14.22, 9.29, 7.93], [1.72, 10.32, 2.56], [15.1, 12.23, 3.33], [0.75, 3.54, 12.91], [2.41, 10.16, 9.78], [2.38, 0.3, 13.84], [1.7, 12.05, 7.75], [13.97, 0.44, 14.59], [4.79, 8.93, 13.54], [3.52, 13.14, 4.65], [11.22, 3.77, 6.13], [12.97, 1.22, 9.04], [4.26, 7.62, 2.21], [6.95, 4.03, 2.28], [0.06, 3.96, 4.82], [12.61, 8.5, 5.02], [8.06, 2.14, 4.34], [11.59, 13.98, 11.71], [4.9, 7.84, 10.98], [9.44, 4.91, 14.69], [10.34, 6.05, 12.16], [5.43, 13.65, 10.97], [9.99, 2.3, 12.95], [9.81, 11.33, 14.91], [1.23, 13.77, 0.58], [8.24, 2.21, 10.75], [5.08, 10.86, 4.29], [7.14, 12.14, 14.55], [12.78, 4.8, 3.87], [4.1, 4.02, 4.7], [10.83, 6.79, 9.2], [0.7, 1.68, 3.34]]}}, "density": {"method": "The volume that VASP's r²SCAN+rVV10 gave after the learned potential's quench.", "known_error": "It was about 4% under the measured density in 32 chalcogenide glasses and films.", "g_per_cm3": 5.33}, "thermal_conductivity": {"method": "Calculated by the harmonic theory of Allen and Feldman, in r²SCAN+rVV10 without spin, by our plane-wave PAW DFT code. That relaxed the cell's atoms again at its volume, to 0.003 eV/Å, and found its force constants by perturbation theory, at 300 eV and Γ. They were interpolated to 4×4×4 wavevectors, with the long-ranged forces of the Born charges. A mode's diffusivity sums its couplings to the others by the heat flux, and we gave that sum's delta function a Gaussian's standard deviation of 0.28 meV, which is four spacings of the lower half of the modes. The modes have Bose–Einstein statistics, and the structure is frozen at every temperature. Anharmonicity, the long free paths of sound waves, any electrons' heat and a film's interfaces are left out.", "known_error": "It usually reads low, and it failed its check on changes. For about 35 chalcogenide glasses and films at room temperature, it gave a median of about 0.75 of the measured value, and 0.6 to 1.15 for eight in ten. Most bulk selenides read about 0.7, as did Ge₂Sb₂Te₅, the best-measured film, while one laboratory's films and two Te-rich glasses mostly read high. It followed the changes among bulk Ge–Ga–Se glasses, but among like tellurides it did worse than assuming none. Other temperatures are unchecked, and many such glasses soften or crystallise below 600 K.", "cautions": ["Some of these results are doubtful; see the notes after them."], "at_300_k_w_per_m_k": 0.136, "along_x_y_and_z_at_300_k_w_per_m_k": [0.135, 0.135, 0.137], "by_temperature_w_per_m_k": {"100 K": 0.129, "150 K": 0.133, "200 K": 0.135, "250 K": 0.135, "300 K": 0.136, "400 K": 0.136, "500 K": 0.136, "600 K": 0.136}, "notes_on_the_results": {"cautions": ["In this cell, some interpolated modes away from Γ are imaginary, and are left out."]}}, "dielectric_response": {"method": "Perturbation theory in r²SCAN+rVV10 by our DFT code, on one shifted k-point, with the ions' part from the harmonic modes at Γ. One soft mode can dominate that part in a cell.", "known_error": "These weren't checked against measurements, and defect levels in a quenched cell's gap can inflate them. In 99 chalcogenide cells the electronic constant was a median 6% above that of a method in VASP, and the static one 9%. In this cell, the program warned that the k-points may be too few for this response.", "electronic_dielectric_constant": 16.3, "static_dielectric_constant": 39.7, "mean_born_charges_e": {"Ge": 2.25, "Se": -1.45, "Te": 0.02}}, "run_times": ["r²SCAN+rVV10 relaxation, perturbation theory with a field and Allen–Feldman sums in our DFT code (100 atoms): 3,253 s on 16 vCPUs (AMD EPYC)."]}